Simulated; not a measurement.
{"material": "MoSi₂ on ZnSe(001)", "family": "semiconductors under one contact", "design": {"semiconductor": "ZnSe", "face": "(001)", "contact": "MoSi2"}, "name": "MoSi₂ on ZnSe(001)", "semiconductor": "ZnSe", "semiconductor_face": "(001)", "contact": "MoSi2", "contact_structure": "MoSi₂ type", "contact_space_group": "I4/mmm", "spin": "none, so any magnetic order is left out", "terminating_element": null, "segregated_element": null, "method": "Periodic cells of alternating semiconductor and contact, each with two interfaces and its own orientation of the contact, which takes the strain. The learned potential PET-MAD chose each cell's endings and arrangement. Our DFT code then relaxed all but the semiconductor's middle in r²SCAN (PAW, 480 eV). A barrier joins r²SCAN's Fermi level to the bulk's HSE06 band edges through the electrostatic potential in that middle, with spin–orbit coupling in the valence edge. It and the interface energy are means of the cell's two interfaces. The interface energy is against the bulk semiconductor and the strained contact, whose strain energy is the learned potential's, at the chemical potentials given, which are in the middle of any range that is left free, and against the pure element for any added atoms. That with no reservoir has each cell at the potentials that favour it least, of those that the two crystals allow. A relaxation has settled once its forces are under 0.12 eV/Å and the next step promises under 0.03 eV, or once they are under 0.35 eV/Å and two steps have gained under 0.03 eV.", "check_against_measurements": {"summary": "The calculated electron barriers were compared with 84 published values, for cleanly laid metals and a few silicides on 16 semiconductors, and their difference between two semiconductors under one contact was 0.42 eV off (root mean square), or 0.38 eV without two partly finished cases. Diamond, SiC, GaN and ZnO were then set aside, as their barriers had been 0.6 to 1.2 eV off in separate checks of changing the contact, and on the other eleven it was 0.30 eV off, against 0.58 eV for predicting none, with barriers that were 0.16 eV too low on average, and nearly 0.4 eV on ZnS, ZnTe and CdTe. The difference between two contacts on one III–V crystal was worse than predicting none, and so was that between two nitrides or other such compounds on Si or Ge. On Ge, counting a later comparison, six of the seven contacts that were calculated under 0.35 eV measure 0.49 to 0.60. The ordered alloys, InAs, GaSb, AlSb, AlP, BP, BAs, BeTe, CdSe, the polar faces of CdS, compound contacts on any of these but Si and Ge, hole barriers, interface energies and the effect of changing the face are unchecked.", "properties": {"electron barrier": {"bar": "missed, with an error in a change of 0.42 eV, against a bar of 0.40 and 1.50 for predicting no change, once two partly finished cases are counted", "least_change_taken_as_resolved": "0.45 eV"}}, "failed": {"a barrier's change between two contacts on one III–V crystal": "an error in a change of 0.22 eV, against a bar of 0.40 and 0.17 for predicting no change", "a barrier's change between two nitrides or other such compounds on Si or Ge": "an error in a change of 0.36 eV, against a bar of 0.40 and 0.26 for predicting no change"}}, "notes": ["every interface is clean and at 0 K; the search lets the outer 3 to 4 Å of each crystal mix, which for a reactive metal can take up most or all of the contact, as that may be only 11 Å thick", "the search is short and can miss the lowest arrangement, and the barriers have no image lowering or band bending", "the k-mesh is shifted to leave out the zone's centre, so states at a band's very edge aren't sampled; a negative barrier means that the Fermi level lies in the band, and its size is rough", "VASP supplied the band edges' small steps from the k-mesh to the true extrema, and the spin–orbit shift"], "caution": "Some of these results are doubtful; see the notes after them.", "electron_barrier_eV": 1.3, "hole_barrier_eV": 0.99, "hse06_band_gap_eV": 2.29, "interface_energy_J_per_m2": 2.07, "interface_energy_with_no_reservoir_J_per_m2": 2.73, "values_are": "means over the cells", "cells_without_a_result": 0, "barrier_standard_error_eV": 0.2, "barrier_standard_error_is": "from the difference between a cell's two interfaces", "chemical_potentials_against_the_elements_eV": {"Zn": -0.85, "Se": -0.85, "Mo": -0.71, "Si": -0.35}, "cells": [{"contact_face": "(001)", "contact_strains_percent": [-1.1, -1.1], "area_angstrom2": 80.3, "formula": "Mo32Se47Si62Zn40", "electron_barrier_eV": 1.1, "hole_barrier_eV": 1.19, "interface_energy_J_per_m2": 2.07, "rough_electron_barriers_at_the_semiconductors_upper_and_lower_faces_from_the_field_in_its_middle_eV": [1.03, 1.17], "k_mesh": [4, 4, 1], "largest_force_eV_per_angstrom": 0.083, "relaxation_settled": true, "thickest_mixed_layer_angstrom": 0.0, "contact_atoms": 94, "contact_atoms_over_3.6_angstrom_from_the_semiconductors": 68, "structure_from_the_learned_potential": {"lattice_angstrom": [[4.007, 8.015, 0.0], [-8.015, 4.007, 0.0], [0.007, 3.771, 41.286]], "species": ["Si", "Si", "Si", "Si", "Si", "Si", "Si", "Si", "Mo", "Mo", "Mo", "Mo", "Mo", "Mo", "Mo", "Mo", "Si", "Si", "Si", "Si", "Si", "Si", "Si", "Se", "Se", "Se", "Se", "Se", "Zn", "Se", "Zn", "Zn", "Zn", "Zn", "Se", "Se", "Se", "Se", "Se", "Zn", "Zn", "Zn", "Zn", "Zn", "Se", "Se", "Se", "Se", "Se", "Zn", "Zn", "Zn", "Zn", "Zn", "Se", "Se", "Se", "Se", "Se", "Zn", "Zn", "Zn", "Zn", "Zn", "Se", "Se", "Se", "Se", "Se", "Zn", "Zn", "Zn", "Zn", "Zn", "Se", "Se", "Se", "Se", "Se", "Zn", "Zn", "Zn", "Zn", "Zn", "Se", "Se", "Se", "Se", "Se", "Zn", "Zn", "Zn", "Zn", "Zn", "Se", "Se", "Se", "Se", "Se", "Zn", "Zn", "Zn", "Zn", "Zn", "Se", "Se", "Se", "Se", "Se", "Se", "Si", "Si", "Si", "Si", "Si", "Si", "Si", "Mo", "Mo", "Mo", "Mo", "Mo", "Mo", "Mo", "Mo", "Si", "Si", "Si", "Si", "Si", "Si", "Si", "Si", "Si", "Si", "Si", "Si", "Si", "Si", "Si", "Si", "Mo", "Mo", "Mo", "Mo", "Mo", "Mo", "Mo", "Mo", "Si", "Si", "Si", "Si", "Si", "Si", "Si", "Si", "Si", "Si", "Si", "Si", "Si", "Si", "Si", "Si", "Mo", "Mo", "Mo", "Mo", "Mo", "Mo", "Mo", "Mo", "Si", "Si", "Si", "Si", "Si", "Si", "Si", "Si"], "cartesian_positions_angstrom": [[-4.247, 11.329, -16.133], [-5.189, 4.349, -16.124], [0.691, 6.321, -16.105], [-0.22, 9.31, -16.096], [-6.247, 7.309, -16.076], [-3.258, 8.347, -16.064], [-1.235, 2.277, -16.051], [-2.234, 5.338, -16.028], [-3.263, 3.302, -14.892], [-5.303, 9.353, -14.873], [-7.208, 5.279, -14.862], [-2.223, 10.345, -14.852], [-0.224, 4.294, -14.848], [-4.256, 6.35, -14.835], [-1.24, 7.368, -14.814], [1.779, 8.292, -14.748], [-5.192, 4.32, -13.601], [-4.21, 11.279, -13.562], [0.667, 6.287, -13.536], [-0.195, 9.397, -13.491], [-6.216, 7.346, -13.443], [-3.47, 8.785, -13.324], [-0.937, 1.81, -13.144], [-1.843, 3.873, -12.851], [-2.728, 6.77, -12.676], [-3.935, 10.193, -11.356], [0.374, 5.834, -11.159], [-0.093, 9.435, -11.148], [1.301, 3.495, -11.076], [-0.069, 1.498, -10.995], [-1.629, 6.113, -9.82], [-1.942, 10.241, -9.843], [-2.114, 1.983, -9.844], [2.214, 6.198, -9.627], [-5.964, 7.979, -8.654], [-2.044, 4.069, -8.57], [-5.98, 4.2, -8.545], [-2.044, 8.075, -8.517], [2.017, 8.116, -8.256], [0.042, 3.993, -7.191], [-4.083, 4.018, -7.105], [-4.033, 7.95, -7.097], [-7.858, 4.01, -7.039], [-0.064, 8.0, -7.001], [-0.005, 10.039, -5.657], [-4.006, 5.995, -5.652], [-4.008, 9.98, -5.679], [0.013, 2.046, -5.674], [-0.01, 5.959, -5.682], [2.004, 6.011, -4.25], [-2.004, 2.004, -4.25], [-2.004, 6.011, -4.25], [-2.004, 10.018, -4.25], [-6.011, 6.011, -4.25], [2.004, 8.014, -2.834], [-2.004, 4.007, -2.834], [-2.004, 8.014, -2.834], [-6.011, 4.007, -2.834], [-6.011, 8.014, -2.834], [-4.007, 8.014, -1.417], [0.0, 0.0, -1.417], [0.0, 4.007, -1.417], [0.0, 8.014, -1.417], [-4.007, 4.007, -1.417], [-4.007, 10.018, 0.0], [0.0, 2.004, 0.0], [0.0, 6.011, 0.0], [0.0, 10.018, 0.0], [-4.007, 6.011, 0.0], [-2.004, 6.011, 1.417], [-2.004, 10.018, 1.417], [-6.011, 6.011, 1.417], [2.004, 6.011, 1.417], [-2.004, 2.004, 1.417], [-2.004, 8.014, 2.834], [-6.011, 4.007, 2.834], [-6.011, 8.014, 2.834], [2.004, 8.014, 2.834], [-2.004, 4.007, 2.834], [0.0, 4.007, 4.25], [0.0, 8.014, 4.25], [-4.007, 4.007, 4.25], [-4.007, 8.014, 4.25], [0.0, 0.0, 4.25], [-0.009, 6.023, 5.659], [-0.0, 10.016, 5.67], [-3.952, 6.009, 5.662], [-4.006, 10.019, 5.698], [-0.025, 1.996, 5.664], [-5.986, 5.981, 6.998], [1.974, 6.071, 7.088], [-2.021, 1.992, 7.105], [-1.982, 9.983, 7.11], [-1.967, 6.031, 7.126], [1.933, 3.984, 8.354], [-5.997, 4.011, 8.467], [-2.013, 4.004, 8.531], [1.931, 8.058, 8.583], [-1.942, 8.003, 8.593], [-4.113, 8.128, 9.768], [4.003, 8.015, 9.869], [-4.013, 4.031, 9.932], [-0.012, 3.908, 9.912], [-0.041, 8.03, 10.222], [-4.491, 6.142, 11.104], [0.726, 5.807, 11.168], [-3.614, 10.043, 11.171], [-0.012, 1.895, 11.47], [-3.872, 2.234, 11.594], [-1.644, 7.64, 12.813], [-3.732, 6.846, 13.18], [-4.238, 10.035, 13.429], [0.728, 5.234, 13.458], [-6.335, 6.044, 13.477], [-5.224, 2.944, 13.519], [-1.159, 1.099, 13.551], [-2.242, 4.137, 13.58], [-5.3, 8.077, 14.718], [-7.221, 4.057, 14.794], [1.856, 7.104, 14.802], [-3.17, 2.098, 14.794], [-4.282, 5.026, 14.803], [-0.229, 3.13, 14.818], [-1.241, 6.074, 14.832], [-2.256, 9.102, 14.84], [-0.193, 8.093, 15.967], [-3.284, 7.074, 16.011], [-4.246, 10.07, 16.05], [0.76, 5.135, 16.057], [-6.253, 6.08, 16.065], [-2.25, 4.087, 16.078], [-5.236, 3.024, 16.081], [-1.197, 1.088, 16.085], [1.778, 7.094, 17.364], [-5.248, 8.088, 17.359], [-2.237, 9.067, 17.372], [-1.243, 6.106, 17.372], [-0.23, 3.103, 17.374], [-7.237, 4.064, 17.376], [-4.244, 5.078, 17.372], [-3.228, 2.068, 17.366], [-0.227, 8.09, 18.673], [0.772, 5.089, 18.677], [-4.241, 10.087, 18.678], [-3.246, 7.083, 18.673], [-2.237, 4.082, 18.681], [-1.226, 1.079, 18.674], [-6.244, 6.085, 18.669], [-5.236, 3.073, 18.681], [1.773, 7.089, 19.955], [-5.242, 8.089, 19.955], [-2.234, 9.088, 19.96], [-1.233, 6.088, 19.959], [-0.231, 3.082, 19.956], [-7.243, 4.078, 19.959], [-4.24, 5.081, 19.957], [-3.235, 2.075, 19.957], [-0.234, 8.089, 21.278], [0.771, 5.084, 21.28], [-4.238, 10.092, 21.28], [-3.236, 7.088, 21.279], [-2.236, 4.08, 21.283], [-1.235, 1.076, 21.282], [-6.242, 6.085, 21.281], [-5.241, 3.077, 21.284], [-2.233, 9.094, 22.566], [-1.231, 6.079, 22.564], [1.771, 7.086, 22.546], [-5.236, 8.091, 22.549], [-4.235, 5.08, 22.555], [-3.244, 2.079, 22.56], [-0.233, 3.079, 22.562], [-7.245, 4.083, 22.562], [-0.24, 8.074, 23.877], [0.78, 5.089, 23.862], [-4.232, 10.106, 23.872], [-3.221, 7.088, 23.862], [-2.239, 4.08, 23.874], [-1.25, 1.066, 23.863], [-6.23, 6.083, 23.861], [-5.257, 3.087, 23.882]]}, "structure_relaxed_in_r2scan": {"lattice_angstrom": [[4.007, 8.015, 0.0], [-8.015, 4.007, 0.0], [0.003, 3.77, 41.339]], "species": ["Si", "Si", "Si", "Si", "Si", "Si", "Si", "Si", "Mo", "Mo", "Mo", "Mo", "Mo", "Mo", "Mo", "Mo", "Si", "Si", "Si", "Si", "Si", "Si", "Si", "Se", "Se", "Se", "Se", "Se", "Zn", "Se", "Zn", "Zn", "Zn", "Zn", "Se", "Se", "Se", "Se", "Se", "Zn", "Zn", "Zn", "Zn", "Zn", "Se", "Se", "Se", "Se", "Se", "Zn", "Zn", "Zn", "Zn", "Zn", "Se", "Se", "Se", "Se", "Se", "Zn", "Zn", "Zn", "Zn", "Zn", "Se", "Se", "Se", "Se", "Se", "Zn", "Zn", "Zn", "Zn", "Zn", "Se", "Se", "Se", "Se", "Se", "Zn", "Zn", "Zn", "Zn", "Zn", "Se", "Se", "Se", "Se", "Se", "Zn", "Zn", "Zn", "Zn", "Zn", "Se", "Se", "Se", "Se", "Se", "Zn", "Zn", "Zn", "Zn", "Zn", "Se", "Se", "Se", "Se", "Se", "Se", "Si", "Si", "Si", "Si", "Si", "Si", "Si", "Mo", "Mo", "Mo", "Mo", "Mo", "Mo", "Mo", "Mo", "Si", "Si", "Si", "Si", "Si", "Si", "Si", "Si", "Si", "Si", "Si", "Si", "Si", "Si", "Si", "Si", "Mo", "Mo", "Mo", "Mo", "Mo", "Mo", "Mo", "Mo", "Si", "Si", "Si", "Si", "Si", "Si", "Si", "Si", "Si", "Si", "Si", "Si", "Si", "Si", "Si", "Si", "Mo", "Mo", "Mo", "Mo", "Mo", "Mo", "Mo", "Mo", "Si", "Si", "Si", "Si", "Si", "Si", "Si", "Si"], "cartesian_positions_angstrom": [[-4.248, 11.324, -16.118], [-5.169, 4.342, -16.142], [0.663, 6.309, -16.105], [-0.233, 9.291, -16.106], [-6.254, 7.292, -16.093], [-3.264, 8.339, -16.071], [-1.23, 2.272, -16.06], [-2.231, 5.325, -16.039], [-3.261, 3.273, -14.897], [-5.319, 9.339, -14.866], [-7.227, 5.278, -14.817], [-2.238, 10.342, -14.813], [-0.21, 4.291, -14.834], [-4.269, 6.338, -14.832], [-1.246, 7.355, -14.803], [1.775, 8.264, -14.719], [-5.198, 4.323, -13.671], [-4.245, 11.261, -13.549], [0.628, 6.293, -13.504], [-0.151, 9.368, -13.486], [-6.184, 7.335, -13.432], [-3.505, 8.821, -13.282], [-0.946, 1.695, -13.076], [-1.818, 3.807, -12.873], [-2.744, 6.788, -12.689], [-3.93, 10.225, -11.357], [0.362, 5.834, -11.167], [-0.083, 9.419, -11.158], [1.367, 3.471, -11.085], [-0.048, 1.479, -10.94], [-1.624, 6.131, -9.812], [-1.913, 10.254, -9.853], [-2.106, 2.009, -9.847], [2.193, 6.208, -9.619], [-5.96, 7.992, -8.644], [-2.049, 4.088, -8.564], [-5.977, 4.2, -8.535], [-2.045, 8.095, -8.512], [2.008, 8.131, -8.254], [0.04, 3.999, -7.194], [-4.081, 4.022, -7.095], [-4.035, 7.964, -7.091], [-7.863, 4.014, -7.037], [-0.072, 8.007, -6.996], [-0.004, 10.044, -5.651], [-4.007, 6.005, -5.65], [-4.007, 9.989, -5.674], [0.016, 2.05, -5.672], [-0.012, 5.965, -5.678], [2.004, 6.011, -4.25], [-2.004, 2.004, -4.25], [-2.004, 6.011, -4.25], [-2.004, 10.018, -4.25], [-6.011, 6.011, -4.25], [2.004, 8.014, -2.834], [-2.004, 4.007, -2.834], [-2.004, 8.014, -2.834], [-6.011, 4.007, -2.834], [-6.011, 8.014, -2.834], [-4.007, 8.014, -1.417], [0.0, 0.0, -1.417], [0.0, 4.007, -1.417], [0.0, 8.014, -1.417], [-4.007, 4.007, -1.417], [-4.007, 10.018, 0.0], [0.0, 2.004, 0.0], [0.0, 6.011, 0.0], [0.0, 10.018, 0.0], [-4.007, 6.011, 0.0], [-2.004, 6.011, 1.417], [-2.004, 10.018, 1.417], [-6.011, 6.011, 1.417], [2.004, 6.011, 1.417], [-2.004, 2.004, 1.417], [-2.004, 8.014, 2.834], [-6.011, 4.007, 2.834], [-6.011, 8.014, 2.834], [2.004, 8.014, 2.834], [-2.004, 4.007, 2.834], [0.0, 4.007, 4.25], [0.0, 8.014, 4.25], [-4.007, 4.007, 4.25], [-4.007, 8.014, 4.25], [0.0, 0.0, 4.25], [-0.002, 6.032, 5.653], [0.021, 10.021, 5.658], [-3.938, 6.01, 5.663], [-4.001, 10.024, 5.684], [-0.01, 1.998, 5.652], [-5.976, 5.996, 6.986], [1.983, 6.125, 7.076], [-1.997, 1.999, 7.093], [-1.97, 9.997, 7.074], [-1.953, 6.043, 7.13], [1.958, 4.027, 8.311], [-5.994, 4.015, 8.431], [-1.96, 4.004, 8.522], [1.944, 8.09, 8.595], [-1.908, 8.039, 8.566], [-4.075, 8.2, 9.71], [4.026, 8.038, 9.859], [-3.992, 4.013, 9.867], [0.055, 3.926, 9.892], [-0.063, 8.062, 10.259], [-4.469, 6.165, 10.91], [0.78, 5.842, 11.138], [-3.608, 10.078, 11.188], [0.084, 1.914, 11.492], [-3.835, 2.264, 11.544], [-1.737, 7.616, 12.823], [-3.906, 6.78, 13.032], [-4.271, 9.97, 13.429], [0.799, 5.335, 13.4], [-6.422, 6.043, 13.475], [-5.187, 2.908, 13.503], [-1.181, 1.049, 13.565], [-2.323, 4.107, 13.663], [-5.346, 8.048, 14.65], [-7.219, 4.029, 14.801], [1.853, 7.1, 14.815], [-3.212, 2.077, 14.83], [-4.34, 5.043, 14.748], [-0.254, 3.107, 14.83], [-1.244, 6.043, 14.77], [-2.273, 9.09, 14.829], [-0.199, 8.071, 15.993], [-3.301, 7.056, 15.987], [-4.262, 10.053, 16.063], [0.742, 5.138, 16.042], [-6.282, 6.064, 16.073], [-2.292, 4.063, 16.108], [-5.246, 3.0, 16.086], [-1.187, 1.084, 16.096], [1.767, 7.073, 17.381], [-5.264, 8.071, 17.376], [-2.25, 9.056, 17.391], [-1.251, 6.089, 17.377], [-0.241, 3.088, 17.387], [-7.249, 4.052, 17.387], [-4.27, 5.081, 17.383], [-3.248, 2.048, 17.388], [-0.242, 8.072, 18.67], [0.757, 5.069, 18.686], [-4.253, 10.069, 18.69], [-3.256, 7.07, 18.664], [-2.256, 4.075, 18.686], [-1.243, 1.062, 18.695], [-6.258, 6.074, 18.683], [-5.253, 3.066, 18.695], [1.762, 7.075, 19.975], [-5.259, 8.076, 19.973], [-2.245, 9.078, 19.976], [-1.246, 6.07, 19.972], [-0.247, 3.068, 19.975], [-7.258, 4.067, 19.979], [-4.257, 5.068, 19.975], [-3.246, 2.065, 19.978], [-0.243, 8.077, 21.32], [0.76, 5.071, 21.316], [-4.25, 10.077, 21.322], [-3.252, 7.075, 21.319], [-2.251, 4.067, 21.32], [-1.248, 1.065, 21.32], [-6.254, 6.074, 21.321], [-5.253, 3.066, 21.321], [-2.246, 9.082, 22.626], [-1.244, 6.069, 22.613], [1.758, 7.073, 22.6], [-5.258, 8.075, 22.602], [-4.25, 5.068, 22.606], [-3.25, 2.068, 22.608], [-0.246, 3.07, 22.614], [-7.255, 4.069, 22.614], [-0.244, 8.064, 23.915], [0.752, 5.07, 23.908], [-4.244, 10.102, 23.914], [-3.23, 7.065, 23.902], [-2.242, 4.066, 23.912], [-1.25, 1.063, 23.902], [-6.257, 6.069, 23.911], [-5.268, 3.078, 23.921]]}}, {"contact_face": "(112)", "contact_strains_percent": [-0.8, -1.1], "area_angstrom2": 80.3, "formula": "Mo24Se44Si45Zn38", "electron_barrier_eV": 1.54, "hole_barrier_eV": 0.75, "interface_energy_J_per_m2": 2.21, "rough_electron_barriers_at_the_semiconductors_upper_and_lower_faces_from_the_field_in_its_middle_eV": [1.43, 1.64], "k_mesh": [4, 4, 1], "largest_force_eV_per_angstrom": 0.075, "relaxation_settled": true, "thickest_mixed_layer_angstrom": 0.0, "contact_atoms": 69, "contact_atoms_over_3.6_angstrom_from_the_semiconductors": 44, "structure_from_the_learned_potential": {"lattice_angstrom": [[4.007, 8.015, 0.0], [-8.015, 4.007, 0.0], [4.047, -0.886, 36.119]], "species": ["Si", "Si", "Si", "Si", "Mo", "Mo", "Mo", "Mo", "Si", "Si", "Si", "Si", "Si", "Si", "Si", "Si", "Mo", "Mo", "Mo", "Mo", "Si", "Si", "Se", "Se", "Se", "Se", "Zn", "Zn", "Zn", "Zn", "Se", "Se", "Se", "Se", "Se", "Zn", "Zn", "Zn", "Zn", "Zn", "Se", "Se", "Se", "Se", "Se", "Zn", "Zn", "Zn", "Zn", "Zn", "Se", "Se", "Se", "Se", "Se", "Zn", "Zn", "Zn", "Zn", "Zn", "Se", "Se", "Se", "Se", "Se", "Zn", "Zn", "Zn", "Zn", "Zn", "Se", "Se", "Se", "Se", "Se", "Zn", "Zn", "Zn", "Zn", "Zn", "Se", "Se", "Se", "Se", "Se", "Zn", "Zn", "Zn", "Zn", "Zn", "Se", "Se", "Se", "Se", "Se", "Zn", "Zn", "Zn", "Zn", "Se", "Se", "Se", "Se", "Se", "Si", "Si", "Si", "Mo", "Mo", "Mo", "Mo", "Si", "Si", "Si", "Si", "Si", "Si", "Si", "Si", "Mo", "Mo", "Mo", "Mo", "Si", "Si", "Si", "Si", "Si", "Si", "Si", "Si", "Mo", "Mo", "Mo", "Mo", "Si", "Si", "Si", "Si", "Si", "Si", "Si", "Si", "Mo", "Mo", "Mo", "Mo", "Si", "Si", "Si", "Si"], "cartesian_positions_angstrom": [[-0.791, 9.275, -15.367], [3.218, 7.266, -15.36], [1.239, 3.305, -15.354], [-2.778, 5.297, -15.338], [-1.285, 3.26, -14.85], [-5.294, 5.277, -14.822], [0.711, 7.267, -14.767], [-3.287, 9.279, -14.71], [0.244, 1.332, -14.091], [-3.757, 3.331, -14.065], [-1.773, 7.29, -13.937], [2.241, 5.312, -13.895], [-0.337, 5.178, -13.602], [-2.275, 1.295, -13.566], [-4.351, 7.161, -13.522], [-6.262, 3.347, -13.498], [-0.732, 9.358, -12.842], [3.258, 7.394, -12.825], [1.187, 3.279, -12.827], [-2.759, 5.255, -12.806], [0.825, 7.501, -12.127], [-3.158, 9.594, -12.109], [-0.205, 5.303, -11.258], [0.064, 1.494, -11.237], [-3.575, 3.081, -11.233], [-4.142, 6.934, -11.167], [-1.632, 10.006, -10.133], [-1.879, 2.056, -9.757], [-2.035, 6.022, -9.679], [-6.099, 5.998, -9.641], [1.96, 7.944, -8.663], [-5.997, 3.866, -8.522], [1.942, 4.102, -8.537], [-1.938, 8.108, -8.515], [-1.975, 4.046, -8.317], [3.896, 7.982, -7.185], [-4.093, 8.04, -7.151], [0.122, 8.03, -7.12], [-4.051, 3.989, -7.017], [0.115, 4.015, -6.987], [-0.001, 9.996, -5.641], [-4.009, 6.038, -5.678], [-4.012, 10.02, -5.687], [-0.001, 1.953, -5.671], [0.006, 6.055, -5.642], [2.004, 6.011, -4.25], [-2.004, 2.004, -4.25], [-2.004, 6.011, -4.25], [-2.004, 10.018, -4.25], [-6.011, 6.011, -4.25], [2.004, 8.014, -2.834], [-2.004, 4.007, -2.834], [-2.004, 8.014, -2.834], [-6.011, 4.007, -2.834], [-6.011, 8.014, -2.834], [-4.007, 8.014, -1.417], [0.0, 0.0, -1.417], [0.0, 4.007, -1.417], [0.0, 8.014, -1.417], [-4.007, 4.007, -1.417], [-4.007, 10.018, 0.0], [0.0, 2.004, 0.0], [0.0, 6.011, 0.0], [0.0, 10.018, 0.0], [-4.007, 6.011, 0.0], [-2.004, 6.011, 1.417], [-2.004, 10.018, 1.417], [-6.011, 6.011, 1.417], [2.004, 6.011, 1.417], [-2.004, 2.004, 1.417], [-2.004, 8.014, 2.834], [-6.011, 4.007, 2.834], [-6.011, 8.014, 2.834], [2.004, 8.014, 2.834], [-2.004, 4.007, 2.834], [0.0, 4.007, 4.25], [0.0, 8.014, 4.25], [-4.007, 4.007, 4.25], [-4.007, 8.014, 4.25], [0.0, 0.0, 4.25], [-0.011, 6.01, 5.652], [0.023, 10.027, 5.667], [-4.011, 6.005, 5.669], [-4.012, 10.023, 5.68], [-0.014, 1.997, 5.677], [-1.978, 10.034, 7.046], [-2.007, 5.899, 7.086], [1.974, 5.898, 7.087], [-6.015, 6.139, 7.083], [-2.001, 2.121, 7.128], [-1.99, 8.0, 8.434], [1.941, 8.011, 8.454], [-5.994, 4.031, 8.521], [1.848, 4.004, 8.564], [-1.83, 4.03, 8.614], [-4.041, 11.547, 9.639], [-4.066, 8.096, 9.683], [-3.886, 4.073, 9.758], [-0.072, 7.994, 9.877], [-4.107, 6.132, 11.241], [-4.368, 9.896, 11.263], [-3.483, 1.962, 11.3], [-0.194, 6.419, 11.869], [0.23, 2.476, 12.057], [-2.425, 6.355, 12.837], [-5.01, 2.497, 12.916], [3.182, 8.354, 12.977], [-5.37, 6.326, 13.532], [0.75, 8.315, 13.539], [-1.137, 4.332, 13.564], [-3.333, 10.442, 13.578], [-3.696, 4.404, 14.096], [-1.81, 8.442, 14.113], [2.221, 6.394, 14.27], [0.303, 2.405, 14.413], [-4.338, 8.338, 14.662], [-2.252, 2.36, 14.746], [-6.263, 4.366, 14.767], [-0.222, 6.336, 14.837], [-2.755, 6.375, 15.418], [-4.76, 2.359, 15.451], [-0.752, 0.382, 15.544], [1.256, 4.375, 15.565], [-1.258, 4.364, 16.091], [0.748, 8.392, 16.098], [-5.244, 6.374, 16.082], [-3.268, 10.378, 16.122], [-3.758, 4.361, 16.748], [0.254, 2.375, 16.89], [-1.762, 8.368, 16.764], [2.25, 6.383, 16.827], [-0.262, 6.387, 17.439], [-4.248, 8.379, 17.425], [-2.261, 2.376, 17.444], [-6.247, 4.367, 17.442], [-4.75, 2.381, 18.09], [-0.746, 0.38, 18.121], [-2.75, 6.391, 18.073], [1.263, 4.396, 18.108], [-1.254, 4.385, 18.753], [-5.253, 6.38, 18.735], [0.748, 8.389, 18.77], [-3.249, 10.382, 18.754], [2.259, 6.398, 19.411], [-1.739, 8.399, 19.39], [0.254, 2.384, 19.405], [-3.749, 4.385, 19.379], [-2.25, 2.393, 20.052], [-6.249, 4.384, 20.022], [-0.239, 6.407, 20.041], [-4.244, 8.399, 19.997]]}, "structure_relaxed_in_r2scan": {"lattice_angstrom": [[4.007, 8.015, 0.0], [-8.015, 4.007, 0.0], [4.054, -0.955, 36.131]], "species": ["Si", "Si", "Si", "Si", "Mo", "Mo", "Mo", "Mo", "Si", "Si", "Si", "Si", "Si", "Si", "Si", "Si", "Mo", "Mo", "Mo", "Mo", "Si", "Si", "Se", "Se", "Se", "Se", "Zn", "Zn", "Zn", "Zn", "Se", "Se", "Se", "Se", "Se", "Zn", "Zn", "Zn", "Zn", "Zn", "Se", "Se", "Se", "Se", "Se", "Zn", "Zn", "Zn", "Zn", "Zn", "Se", "Se", "Se", "Se", "Se", "Zn", "Zn", "Zn", "Zn", "Zn", "Se", "Se", "Se", "Se", "Se", "Zn", "Zn", "Zn", "Zn", "Zn", "Se", "Se", "Se", "Se", "Se", "Zn", "Zn", "Zn", "Zn", "Zn", "Se", "Se", "Se", "Se", "Se", "Zn", "Zn", "Zn", "Zn", "Zn", "Se", "Se", "Se", "Se", "Se", "Zn", "Zn", "Zn", "Zn", "Se", "Se", "Se", "Se", "Se", "Si", "Si", "Si", "Mo", "Mo", "Mo", "Mo", "Si", "Si", "Si", "Si", "Si", "Si", "Si", "Si", "Mo", "Mo", "Mo", "Mo", "Si", "Si", "Si", "Si", "Si", "Si", "Si", "Si", "Mo", "Mo", "Mo", "Mo", "Si", "Si", "Si", "Si", "Si", "Si", "Si", "Si", "Mo", "Mo", "Mo", "Mo", "Si", "Si", "Si", "Si"], "cartesian_positions_angstrom": [[-0.799, 9.316, -15.36], [3.213, 7.307, -15.358], [1.227, 3.32, -15.377], [-2.797, 5.322, -15.361], [-1.297, 3.286, -14.847], [-5.312, 5.293, -14.821], [0.698, 7.292, -14.776], [-3.307, 9.293, -14.718], [0.227, 1.335, -14.052], [-3.772, 3.335, -14.028], [-1.794, 7.294, -13.948], [2.212, 5.319, -13.903], [-0.35, 5.222, -13.59], [-2.304, 1.294, -13.584], [-4.384, 7.192, -13.506], [-6.293, 3.316, -13.526], [-0.758, 9.345, -12.836], [3.213, 7.381, -12.839], [1.134, 3.292, -12.858], [-2.774, 5.264, -12.828], [0.783, 7.47, -12.126], [-3.206, 9.585, -12.106], [-0.157, 5.291, -11.231], [0.038, 1.507, -11.241], [-3.549, 3.052, -11.238], [-4.116, 6.892, -11.148], [-1.676, 9.965, -10.15], [-1.873, 2.054, -9.697], [-2.035, 6.028, -9.7], [-6.13, 5.991, -9.62], [1.976, 7.925, -8.653], [-5.982, 3.851, -8.534], [1.965, 4.101, -8.536], [-1.932, 8.1, -8.51], [-1.964, 4.061, -8.307], [3.905, 7.974, -7.174], [-4.081, 8.028, -7.136], [0.13, 8.027, -7.111], [-4.046, 3.989, -7.01], [0.142, 4.014, -6.977], [0.001, 9.995, -5.643], [-4.009, 6.032, -5.675], [-4.009, 10.015, -5.684], [0.004, 1.949, -5.676], [0.01, 6.05, -5.64], [2.004, 6.011, -4.25], [-2.004, 2.004, -4.25], [-2.004, 6.011, -4.25], [-2.004, 10.018, -4.25], [-6.011, 6.011, -4.25], [2.004, 8.014, -2.834], [-2.004, 4.007, -2.834], [-2.004, 8.014, -2.834], [-6.011, 4.007, -2.834], [-6.011, 8.014, -2.834], [-4.007, 8.014, -1.417], [0.0, 0.0, -1.417], [0.0, 4.007, -1.417], [0.0, 8.014, -1.417], [-4.007, 4.007, -1.417], [-4.007, 10.018, 0.0], [0.0, 2.004, 0.0], [0.0, 6.011, 0.0], [0.0, 10.018, 0.0], [-4.007, 6.011, 0.0], [-2.004, 6.011, 1.417], [-2.004, 10.018, 1.417], [-6.011, 6.011, 1.417], [2.004, 6.011, 1.417], [-2.004, 2.004, 1.417], [-2.004, 8.014, 2.834], [-6.011, 4.007, 2.834], [-6.011, 8.014, 2.834], [2.004, 8.014, 2.834], [-2.004, 4.007, 2.834], [0.0, 4.007, 4.25], [0.0, 8.014, 4.25], [-4.007, 4.007, 4.25], [-4.007, 8.014, 4.25], [0.0, 0.0, 4.25], [-0.019, 6.01, 5.65], [0.024, 10.03, 5.662], [-4.014, 6.007, 5.671], [-4.021, 10.024, 5.676], [-0.012, 2.001, 5.672], [-1.983, 10.042, 7.023], [-2.014, 5.899, 7.082], [1.964, 5.897, 7.082], [-6.017, 6.153, 7.076], [-2.0, 2.136, 7.117], [-2.005, 8.015, 8.429], [1.927, 8.024, 8.437], [-6.002, 4.036, 8.509], [1.831, 4.011, 8.565], [-1.821, 4.035, 8.612], [-4.052, 11.556, 9.616], [-4.076, 8.145, 9.667], [-3.897, 4.048, 9.714], [-0.075, 8.014, 9.851], [-4.107, 6.138, 11.202], [-4.486, 9.936, 11.25], [-3.434, 1.968, 11.316], [-0.316, 6.487, 11.899], [0.282, 2.552, 12.058], [-2.534, 6.264, 12.879], [-5.034, 2.404, 12.882], [3.199, 8.328, 12.971], [-5.331, 6.355, 13.54], [0.786, 8.362, 13.582], [-1.119, 4.353, 13.57], [-3.307, 10.424, 13.59], [-3.705, 4.392, 14.116], [-1.766, 8.442, 14.125], [2.237, 6.403, 14.287], [0.335, 2.396, 14.413], [-4.34, 8.367, 14.704], [-2.216, 2.368, 14.736], [-6.247, 4.353, 14.733], [-0.189, 6.357, 14.813], [-2.72, 6.394, 15.414], [-4.735, 2.376, 15.463], [-0.732, 0.38, 15.556], [1.251, 4.374, 15.586], [-1.251, 4.372, 16.128], [0.769, 8.388, 16.124], [-5.233, 6.364, 16.105], [-3.253, 10.369, 16.124], [-3.747, 4.364, 16.748], [0.264, 2.37, 16.88], [-1.742, 8.376, 16.78], [2.27, 6.374, 16.835], [-0.249, 6.376, 17.446], [-4.236, 8.363, 17.43], [-2.25, 2.372, 17.458], [-6.236, 4.358, 17.457], [-4.748, 2.358, 18.1], [-0.74, 0.355, 18.122], [-2.74, 6.374, 18.091], [1.264, 4.371, 18.114], [-1.244, 4.362, 18.777], [-5.247, 6.359, 18.758], [0.757, 8.365, 18.789], [-3.247, 10.362, 18.774], [2.259, 6.366, 19.424], [-1.739, 8.362, 19.407], [0.255, 2.356, 19.428], [-3.744, 4.356, 19.394], [-2.257, 2.341, 20.066], [-6.253, 4.343, 20.033], [-0.242, 6.36, 20.063], [-4.251, 8.36, 20.02]]}}, {"contact_face": "(101)", "contact_strains_percent": [0.1, -5.1], "area_angstrom2": 64.2, "formula": "Mo25Se36Si46Zn31", "electron_barrier_eV": 1.25, "hole_barrier_eV": 1.04, "interface_energy_J_per_m2": 1.92, "rough_electron_barriers_at_the_semiconductors_upper_and_lower_faces_from_the_field_in_its_middle_eV": [1.85, 0.66], "k_mesh": [4, 4, 1], "largest_force_eV_per_angstrom": 0.031, "relaxation_settled": true, "thickest_mixed_layer_angstrom": 0.0, "contact_atoms": 71, "contact_atoms_over_3.6_angstrom_from_the_semiconductors": 56, "structure_from_the_learned_potential": {"lattice_angstrom": [[-8.015, 0.0, 0.0], [-4.007, -8.015, 0.0], [-3.924, -3.209, 39.089]], "species": ["Mo", "Mo", "Mo", "Mo", "Mo", "Si", "Si", "Si", "Si", "Si", "Si", "Si", "Si", "Si", "Si", "Mo", "Mo", "Mo", "Mo", "Mo", "Si", "Se", "Se", "Se", "Se", "Zn", "Zn", "Zn", "Zn", "Se", "Se", "Se", "Se", "Zn", "Zn", "Zn", "Zn", "Se", "Se", "Se", "Se", "Zn", "Zn", "Zn", "Zn", "Se", "Se", "Se", "Se", "Zn", "Zn", "Zn", "Zn", "Se", "Se", "Se", "Se", "Zn", "Zn", "Zn", "Zn", "Se", "Se", "Se", "Se", "Zn", "Zn", "Zn", "Zn", "Se", "Se", "Se", "Se", "Zn", "Zn", "Zn", "Zn", "Se", "Se", "Se", "Se", "Zn", "Zn", "Zn", "Se", "Se", "Se", "Se", "Si", "Si", "Si", "Si", "Si", "Mo", "Mo", "Mo", "Mo", "Mo", "Si", "Si", "Si", "Si", "Si", "Si", "Si", "Si", "Si", "Si", "Mo", "Mo", "Mo", "Mo", "Mo", "Si", "Si", "Si", "Si", "Si", "Si", "Si", "Si", "Si", "Si", "Mo", "Mo", "Mo", "Mo", "Mo", "Si", "Si", "Si", "Si", "Si", "Si", "Si", "Si", "Si", "Si"], "cartesian_positions_angstrom": [[-5.518, -6.399, -16.29], [-1.511, -1.602, -16.291], [-5.506, -3.198, -16.284], [-9.513, -4.803, -16.282], [-5.495, 0.006, -16.274], [-7.786, 0.007, -15.304], [-7.804, -3.162, -15.256], [-3.798, -4.838, -15.256], [-3.788, -1.607, -15.189], [-7.795, -6.392, -15.188], [-2.071, 0.007, -14.29], [-6.125, -4.741, -14.293], [-2.117, -3.256, -14.291], [-6.068, -1.651, -14.22], [-10.074, -6.346, -14.219], [-8.385, -1.569, -13.41], [-4.379, -6.432, -13.409], [-8.349, -4.699, -13.277], [-4.345, -3.3, -13.28], [-4.395, 0.009, -13.215], [-6.767, 0.005, -12.497], [-3.974, -1.736, -11.32], [-7.976, -6.265, -11.319], [-3.994, -5.159, -11.294], [-8.003, -2.843, -11.294], [-5.989, -2.11, -9.938], [-9.999, -5.902, -9.94], [-5.932, -5.941, -9.945], [-1.933, -2.072, -9.945], [-6.084, 0.002, -8.629], [-1.934, 0.001, -8.603], [-6.012, -4.02, -8.416], [-2.005, -3.992, -8.417], [-8.022, -8.013, -7.203], [-12.014, -8.014, -7.097], [-4.009, -4.007, -7.015], [-8.016, -4.004, -7.015], [-4.006, -6.032, -5.664], [-8.016, -6.054, -5.699], [-8.013, -1.981, -5.663], [-4.009, -1.958, -5.699], [-6.011, -2.004, -4.25], [-2.004, -2.004, -4.25], [-6.011, -6.011, -4.25], [-10.018, -6.011, -4.25], [-6.011, 0.0, -2.834], [-2.004, 0.0, -2.834], [-6.011, -4.007, -2.834], [-10.018, -4.007, -2.834], [-4.007, -4.007, -1.417], [-8.014, -4.007, -1.417], [0.0, 0.0, -1.417], [-4.007, 0.0, -1.417], [-4.007, -2.004, 0.0], [-8.014, -2.004, 0.0], [-4.007, -6.011, 0.0], [-8.014, -6.011, 0.0], [-10.018, -6.011, 1.417], [-6.011, -6.011, 1.417], [-6.011, -2.004, 1.417], [-2.004, -2.004, 1.417], [-10.018, -4.007, 2.834], [-6.011, -4.007, 2.834], [-6.011, 0.0, 2.834], [-2.004, 0.0, 2.834], [-4.007, 0.0, 4.25], [0.0, 0.0, 4.25], [-4.007, -4.007, 4.25], [-8.014, -4.007, 4.25], [-8.018, -6.014, 5.645], [-4.01, -6.014, 5.673], [-4.01, -2.002, 5.646], [-8.017, -2.002, 5.672], [-10.004, -6.129, 7.09], [-5.996, -1.886, 7.09], [-6.032, -6.13, 7.088], [-2.022, -1.884, 7.089], [-10.018, -4.006, 8.426], [-6.01, -4.011, 8.427], [-9.857, -8.016, 8.594], [-6.205, -8.014, 8.596], [-4.026, -8.014, 9.502], [-8.014, -3.818, 9.785], [-4.007, -4.2, 9.788], [-4.027, -6.238, 11.31], [-8.035, -1.778, 11.309], [-7.985, -5.546, 11.428], [-3.973, -2.47, 11.43], [-10.486, -6.453, 12.97], [-6.478, -1.569, 12.97], [-6.487, -4.827, 12.984], [-2.48, -3.195, 12.985], [-6.559, -8.019, 13.006], [-4.866, -3.181, 13.888], [-4.857, -6.421, 13.89], [-8.874, -4.837, 13.889], [-0.849, -1.599, 13.891], [-8.854, -8.016, 13.971], [-7.159, -3.204, 14.822], [-3.152, -4.814, 14.822], [-11.167, -8.016, 14.853], [-7.14, -6.411, 14.861], [-3.133, -1.604, 14.861], [-5.44, -8.014, 15.828], [-9.44, -3.204, 15.826], [-5.433, -4.81, 15.826], [-5.434, -1.6, 15.832], [-9.442, -6.414, 15.833], [-7.732, -1.606, 16.855], [-3.725, -3.208, 16.849], [-7.732, -4.809, 16.848], [-3.726, -6.41, 16.855], [-7.731, -8.016, 16.878], [-2.007, -1.604, 17.847], [-6.016, -3.204, 17.841], [-10.022, -4.81, 17.838], [-6.015, -6.409, 17.848], [-10.022, -8.014, 17.845], [-4.289, -1.601, 18.832], [-8.294, -3.205, 18.832], [-4.288, -4.806, 18.83], [-8.295, -6.408, 18.833], [-4.288, -8.014, 18.832], [-6.576, -1.603, 19.831], [-2.568, -3.206, 19.83], [-6.576, -4.808, 19.83], [-10.583, -6.408, 19.831], [-6.574, -8.016, 19.835], [-0.844, -1.602, 20.843], [-4.857, -3.203, 20.835], [-8.858, -4.804, 20.842], [-4.855, -6.412, 20.838], [-8.862, -8.009, 20.837], [-3.127, -1.598, 21.817], [-7.142, -3.201, 21.836], [-3.128, -4.806, 21.816], [-7.14, -6.41, 21.828], [-11.148, -8.008, 21.828]]}, "structure_relaxed_in_r2scan": {"lattice_angstrom": [[-8.015, 0.0, 0.0], [-4.007, -8.015, 0.0], [-3.956, -3.208, 39.138]], "species": ["Mo", "Mo", "Mo", "Mo", "Mo", "Si", "Si", "Si", "Si", "Si", "Si", "Si", "Si", "Si", "Si", "Mo", "Mo", "Mo", "Mo", "Mo", "Si", "Se", "Se", "Se", "Se", "Zn", "Zn", "Zn", "Zn", "Se", "Se", "Se", "Se", "Zn", "Zn", "Zn", "Zn", "Se", "Se", "Se", "Se", "Zn", "Zn", "Zn", "Zn", "Se", "Se", "Se", "Se", "Zn", "Zn", "Zn", "Zn", "Se", "Se", "Se", "Se", "Zn", "Zn", "Zn", "Zn", "Se", "Se", "Se", "Se", "Zn", "Zn", "Zn", "Zn", "Se", "Se", "Se", "Se", "Zn", "Zn", "Zn", "Zn", "Se", "Se", "Se", "Se", "Zn", "Zn", "Zn", "Se", "Se", "Se", "Se", "Si", "Si", "Si", "Si", "Si", "Mo", "Mo", "Mo", "Mo", "Mo", "Si", "Si", "Si", "Si", "Si", "Si", "Si", "Si", "Si", "Si", "Mo", "Mo", "Mo", "Mo", "Mo", "Si", "Si", "Si", "Si", "Si", "Si", "Si", "Si", "Si", "Si", "Mo", "Mo", "Mo", "Mo", "Mo", "Si", "Si", "Si", "Si", "Si", "Si", "Si", "Si", "Si", "Si"], "cartesian_positions_angstrom": [[-5.549, -6.405, -16.316], [-1.542, -1.604, -16.316], [-5.534, -3.197, -16.306], [-9.541, -4.81, -16.306], [-5.524, 0.004, -16.276], [-7.829, 0.003, -15.294], [-7.838, -3.172, -15.275], [-3.83, -4.839, -15.271], [-3.809, -1.6, -15.226], [-7.817, -6.408, -15.23], [-2.1, 0.003, -14.265], [-6.164, -4.742, -14.343], [-2.156, -3.263, -14.342], [-6.126, -1.654, -14.281], [-10.132, -6.349, -14.276], [-8.424, -1.615, -13.407], [-4.42, -6.394, -13.402], [-8.384, -4.742, -13.293], [-4.377, -3.264, -13.295], [-4.45, 0.005, -13.233], [-6.81, 0.005, -12.53], [-3.949, -1.742, -11.326], [-7.956, -6.264, -11.325], [-3.974, -5.179, -11.282], [-7.969, -2.827, -11.287], [-5.952, -2.097, -9.922], [-9.964, -5.916, -9.926], [-5.92, -5.937, -9.938], [-1.909, -2.075, -9.945], [-6.059, 0.002, -8.606], [-1.925, -0.001, -8.603], [-6.001, -4.016, -8.409], [-1.993, -3.995, -8.414], [-8.004, -8.014, -7.192], [-12.009, -8.014, -7.092], [-3.999, -4.01, -7.009], [-8.008, -4.002, -7.008], [-4.003, -6.032, -5.66], [-8.012, -6.051, -5.694], [-8.011, -1.98, -5.659], [-4.004, -1.961, -5.693], [-6.011, -2.004, -4.25], [-2.004, -2.004, -4.25], [-6.011, -6.011, -4.25], [-10.018, -6.011, -4.25], [-6.011, 0.0, -2.834], [-2.004, 0.0, -2.834], [-6.011, -4.007, -2.834], [-10.018, -4.007, -2.834], [-4.007, -4.007, -1.417], [-8.014, -4.007, -1.417], [0.0, 0.0, -1.417], [-4.007, 0.0, -1.417], [-4.007, -2.004, 0.0], [-8.014, -2.004, 0.0], [-4.007, -6.011, 0.0], [-8.014, -6.011, 0.0], [-10.018, -6.011, 1.417], [-6.011, -6.011, 1.417], [-6.011, -2.004, 1.417], [-2.004, -2.004, 1.417], [-10.018, -4.007, 2.834], [-6.011, -4.007, 2.834], [-6.011, 0.0, 2.834], [-2.004, 0.0, 2.834], [-4.007, 0.0, 4.25], [0.0, 0.0, 4.25], [-4.007, -4.007, 4.25], [-8.014, -4.007, 4.25], [-7.994, -6.014, 5.639], [-3.991, -6.014, 5.67], [-3.987, -2.0, 5.639], [-7.999, -2.0, 5.67], [-9.979, -6.134, 7.077], [-5.972, -1.88, 7.077], [-6.008, -6.133, 7.088], [-2.001, -1.88, 7.088], [-9.969, -4.008, 8.418], [-5.961, -4.005, 8.418], [-9.803, -8.014, 8.581], [-6.163, -8.014, 8.598], [-3.968, -8.014, 9.468], [-7.96, -3.793, 9.769], [-3.952, -4.22, 9.772], [-4.006, -6.247, 11.296], [-8.011, -1.766, 11.3], [-7.942, -5.522, 11.444], [-3.938, -2.489, 11.446], [-10.47, -6.449, 12.954], [-6.462, -1.57, 12.955], [-6.458, -4.811, 12.98], [-2.451, -3.203, 12.982], [-6.53, -8.015, 13.05], [-4.859, -3.18, 13.896], [-4.84, -6.409, 13.9], [-8.868, -4.842, 13.899], [-0.832, -1.61, 13.904], [-8.855, -8.018, 13.954], [-7.165, -3.213, 14.826], [-3.158, -4.807, 14.828], [-11.178, -8.016, 14.849], [-7.149, -6.389, 14.861], [-3.142, -1.633, 14.861], [-5.451, -8.016, 15.83], [-9.452, -3.215, 15.83], [-5.444, -4.804, 15.832], [-5.454, -1.606, 15.82], [-9.46, -6.416, 15.82], [-7.751, -1.609, 16.864], [-3.742, -3.208, 16.862], [-7.749, -4.81, 16.862], [-3.744, -6.411, 16.862], [-7.752, -8.017, 16.869], [-2.034, -1.606, 17.858], [-6.041, -3.208, 17.861], [-10.048, -4.811, 17.857], [-6.041, -6.414, 17.86], [-10.05, -8.016, 17.865], [-4.32, -1.604, 18.834], [-8.327, -3.205, 18.838], [-4.32, -4.808, 18.835], [-8.326, -6.412, 18.836], [-4.32, -8.014, 18.834], [-6.618, -1.604, 19.848], [-2.608, -3.208, 19.854], [-6.618, -4.807, 19.848], [-10.624, -6.409, 19.849], [-6.616, -8.018, 19.851], [-0.896, -1.61, 20.863], [-4.91, -3.206, 20.858], [-8.91, -4.801, 20.863], [-4.908, -6.414, 20.86], [-8.914, -8.015, 20.86], [-3.188, -1.605, 21.838], [-7.196, -3.204, 21.858], [-3.188, -4.805, 21.839], [-7.196, -6.414, 21.841], [-11.204, -8.012, 21.84]]}}], "notes_on_the_results": {"notes": ["in cells 1, 2 and 3 the two interfaces together are rich in the semiconductor's anions, as the search could choose among a face's endings and add atoms; a real contact with fewer to draw on could have another barrier", "the search could add or remove atoms at the chemical potentials given, as if from a reservoir, and the interface energy includes what that gained; had the two crystals been their only source, with pure elements left over, the same cells would give 2.73 J/m², or less if those elements reacted in turn", "the calculated gap is 0.2 to 0.4 eV narrower than the measured one"]}, "run_times": ["structure search with the learned potential PET-MAD, 4 runs (138 to 191 atoms): 669 to 1,216 s each on 16 vCPUs (AMD EPYC).", "r²SCAN relaxation in our DFT code, 3 runs (138 to 181 atoms): 232 to 273 s each on 16 vCPUs (AMD EPYC, Intel Xeon).", "r²SCAN single point in our DFT code (181 atoms): 1,026 s on 60 vCPUs (Intel Xeon).", "r²SCAN single point in our DFT code, 2 runs (138 to 151 atoms): 241 to 253 s each on 16 vCPUs (AMD EPYC)."]}